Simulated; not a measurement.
{"film": "amorphous In–Zn oxide (In:Zn = 2:1)", "defect": "one H in an oxygen vacancy", "series": "Single H atoms in oxygen vacancies in amorphous In–Zn oxide (In:Zn = 2:1), from site to site", "method": "Plane-wave PAW DFT in our DFT code, at the one k-point (¼, ¼, ¼) and at the film's own fixed lattice. r²SCAN found the structures, with the middle of a smooth cutoff at 330 eV in the searches and then at 540 eV. HSE06, DD-PBE0 and HISS are single points at those structures, at 510 eV. DD-PBE0 has 1/ε∞ = 0.246 of exact exchange, by the film's calculated ε∞, and HISS is a double range-separated hybrid. An even number of electrons was relaxed without spin, and then tested for a lower magnetic state in r²SCAN, but in the hybrids only at saddles with a narrow gap. \"HSE06, relaxed\" is no single point, but has each structure converged again in HSE06. At each charge DFT relaxed starting structures about the site, and for a full shell that stayed there a learned potential proposed more. The lowest form at the site was taken, which needn't be the lowest in the cell. Where hops were searched, it then settled, step by step, into any lower minimum that it reaches with its electrons kept, either over less than 0.2 eV or, if that minimum is no hop away, by a way no higher than its lowest hop. Values are for the settled form unless they say otherwise. Only forms with the H on metal were searched, and a hydroxyl beside trapped electrons may lie lower. Further electrons count as the defect's if a metal within 4.2 Å of the H has a good share of them, so their trap may be a new bond beside it. Some starts at −1 moved metals or an O by 1 to 3 Å to make room for one, and how fast such a form arises is unknown. The learned potential followed up only the first round of those starts, and only where that gave a new or lower form. A formation energy has the Fermi level at the conduction edge, counts O from ½O₂ and H from ½H₂ at rest, and has Kumagai and Oba's correction for a charge's images. A level (q/q′) is the Fermi level at which those charges tie. Levels are counted from the same method's conduction edge in the perfect cell, with its atoms at rest, so a negative one is in the gap and a positive one in the band. That edge is at Γ, from a 2×2×2 mesh. Electrons that spread over more than a quarter of the atoms are the band's, and give no value. Atoms' shares and charges, lengths and harmonic wavenumbers are r²SCAN's. A free energy adds the ideal gas and three modes for each atom that comes or goes, and no other change in the film's vibrations or edges. To see whether the glass itself had relaxed, each full shell's form was undone, with any missing O put back in the best of up to 25 holes. A form one hop away wasn't, and may include such a gain. It's the end of one of the lowest few hops, and others may end lower. In, Ga and Zn count as bonded to O within 2.65, 2.35 and 2.5 Å, and to H within 2.45, 2.2 and 2.25. A bond to O is broken or made if it passes that by 0.15 Å on both sides. Coordinates are in Å from the O, the vacant site, the H or the middle of two H.", "film's_making": "The film is modelled by 8 cubic, periodic and stoichiometric cells of 168 atoms, with no surface and no hydrogen of their own. A learned potential cooled each from a melt, at 30 K/ps from 1,900 to 700 K, at no pressure. Most compositions were cooled more slowly, but those like this one then tend to crystallise. r²SCAN relaxed the cells to zero pressure, though a cube keeps a shear stress of about 1 GPa, and aged them: it put a vacancy (neutral, and +2) or a proton at each O, or a hydride beside each metal atom, relaxed, undid that and relaxed again, and kept any form that was over 0.04 eV lower with no O–O or metal–metal bond. A wider search can still find lower ones. A sputtered or ALD film isn't made so, and its structure may differ.", "known_errors": "At 34 sites r²SCAN's search was repeated with twice the effort and another seed. Of their 60 forms, 49 kept their energy within 0.05 eV. Seven came out lower, by up to 0.4 eV (about 30% of r²SCAN's gap), and four higher, by up to 0.75. Forms in five compositions were relaxed again in cells eight times as large, in r²SCAN at the lower cutoff and with no new search. Some bare vacancies then gave their electrons to the band, and fell by 0.4 to 1.5 eV (30% of r²SCAN's gap or more), so the small cell can hold forms that a film wouldn't. They were all three neutral ones whose filled level lay within 0.3 eV of the conduction edge, three of 13 from there to 0.7, and seven of nine at +1 within 0.6, but none of 13 deeper forms. With electrons kept at the defect, 39 levels moved by 0.05 eV (root mean square; 4% of that gap), and 81 formation energies by 0.06, but 20 others, in which more than five atoms move over 0.5 Å, by 0.18 (15%). At the same structures, 16 r²SCAN levels differed in VASP by 0.04 eV, and 40 formation energies by 0.07 (root mean squares; 3 and 5% of the gap). From each method's conduction edge, 29 levels lay on average 0.57 eV higher in r²SCAN than in the RPA with G₀W₀'s edge, and 0.40 higher in HSE06 (19 and 14% of G₀W₀'s gap). DD-PBE0's and HISS's differed from the RPA's by 2 and 5% of it (root mean squares), though their gaps are 17% wider. Those tests were made before starts that rearrange the film were added at −1. With about twice the starts, that form's energy then stayed within 0.05 eV at 11 of 16 sites, fell at two, by up to 0.7 eV (about half of r²SCAN's gap), and rose at three, by up to 0.5. In cells eight times as large, 20 forms with two electrons trapped beside one H were relaxed again too. Five of the nine whose filled level lay over r²SCAN's conduction edge or within 0.3 eV of it gave them to the band, but none of 11 deeper ones. With their electrons kept, their levels moved by 0.05 eV (root mean square; 3% of r²SCAN's gap). ", "lab_check": "We found no measured thermodynamic level or formation energy of this defect in an amorphous film, so those and their trends with composition are unchecked. In crystalline ZnO, r²SCAN makes H on an O site a shallow donor, as is observed. Five of hydrogen's harmonic wavenumbers in crystalline ZnO and In₂O₃ were 5.3% from measured ones in r²SCAN (root mean square, with the stretches' anharmonicity taken out), which just misses our bar of 5%. This defect's two were 8% low and 5% high. HSE06's gap of amorphous InGaZnO₄ is 21% under measured ones, and DD-PBE0's and HISS's are 8 to 9% over.", "cell": {"atoms": "In48 Zn24 O96", "side_Å": 12.98, "film's_density_g/cm³": 6.48}, "site": "cell 5, site 156 (In4), an O that was chosen at random, apart from its cell's others", "that_O_in_the_perfect_film": {"its_metals_(and_how_many_O_each_has)": "In at 2.07 Å (5 O), In at 2.15 Å (6 O), In at 2.23 Å (6 O), In at 2.52 Å (6 O)", "Bader_charge_e": -1.29, "electron's_potential_energy_over_the_mean_at_O_eV": -0.0, "atoms_within_3.5_Å_xyz": "O 0.00 0.00 0.00; In -1.38 1.45 -0.52; In 0.75 -1.74 -1.01; In 1.79 0.52 1.22; In -0.54 -1.25 2.12; O -0.44 -2.62 0.59; O 0.11 0.72 2.67; O 2.60 -0.99 -0.09; O 1.27 2.62 0.83; O -0.50 -1.99 -2.72; O -3.33 0.71 0.24; O -0.30 2.97 -1.68; O -1.83 2.80 0.97"}, "cell's_gap_eV": {"r²SCAN": 0.92, "HSE06": 1.98, "DD-PBE0": 2.63, "HISS": 2.87, "HSE06, relaxed": 2.05}, "calculated_static_permittivity_in_the_correction": 14.2, "charges": [{"charge": "+1", "starting_structures": "26", "hydrogen_is": "H on metal", "hydrogen": [{"nearest_O_Å": 2.771, "its_metals": "In at 1.79 Å (4 O), In at 2.20 Å (5 O)", "Bader_charge_e": -0.44}], "from_the_chosen_site_Å": 0.63, "film's_change": {"furthest_move": "O by 0.88 Å", "move_over_0.5_Å": "1 O and 1 In", "bonds_broken": "2 In–O", "bonds_made": "1 In–O"}, "atoms_within_3.5_Å_xyz": "H 0.00 0.00 0.00; In -1.14 1.37 0.01; In 0.89 -1.94 -0.50; O 2.45 -1.13 0.61; O -0.29 -2.57 1.14; In 2.07 0.35 1.99; O -2.25 1.03 -1.77; O -0.30 -2.14 -2.21; O -0.07 2.91 -1.13; O 1.46 2.39 1.41; O 0.26 0.45 3.12; O -3.07 0.64 0.81; In -0.45 -1.51 2.87; In -2.10 -0.94 -2.54; O -1.59 2.75 1.47", "H's_wavenumbers_cm⁻¹": [1597, 579, 504], "formation_energy_eV": {"r²SCAN": 2.4, "HSE06": 2.38, "DD-PBE0": 2.67, "HISS": 2.93}, "of_which_the_images'_correction_in_r²SCAN_eV": 0.09, "a_lower_form_one_hop_away": {"hop": "from H on metal to a hydroxyl", "barrier_in_r²SCAN_eV": 1.19, "formation_energy_eV": {"r²SCAN": 1.67, "HSE06": 1.43, "DD-PBE0": 1.72, "HISS": 1.91, "HSE06, relaxed": 1.45}}, "to_add_for_a_free_energy_eV": {"for its O, against 0.2 bar of O₂": {"100 °C": -0.38}, "for its H, against 0.05 bar of H₂": {"100 °C": 0.28}, "note": "Those two gases can't be in equilibrium together. In H₂, water sets a far lower potential for O, which wasn't calculated."}}, {"charge": "0", "starting_structures": "5, of which 3 gave electrons to the conduction band", "hydrogen_is": "H on metal", "hydrogen": [{"nearest_O_Å": 2.403, "its_metals": "In at 1.87 Å (5 O), In at 2.11 Å (5 O)", "Bader_charge_e": -0.47}], "trapped_electrons": {"of_the_highest_filled_level": "In with 4 O has 18% (and gains 0.33 e), In with 4 O has 13% (and gains 0.27 e)", "closest_of_those_metals": "In–In at 3.18 Å, against 3.19 in the perfect film"}, "from_the_chosen_site_Å": 0.43, "film's_change": {"furthest_move": "O by 1.71 Å", "move_over_0.5_Å": "3 O", "bonds_broken": "4 In–O", "bonds_made": "2 In–O"}, "trapped_electrons'_Kohn–Sham_level_eV": {"r²SCAN": 0.09, "HSE06": -0.33, "DD-PBE0": -0.94, "HISS": -0.82, "HSE06, relaxed": -0.43}, "formation_energy_eV": {"r²SCAN": 4.48, "HSE06": 4.25, "DD-PBE0": 4.27, "HISS": 4.55, "HSE06, relaxed": 4.26}}, {"charge": "−1", "starting_structures": "74, of which 56 gave electrons to the conduction band", "hydrogen_is": "H on metal", "hydrogen": [{"nearest_O_Å": 2.383, "its_metals": "In at 1.95 Å (5 O), In at 2.05 Å (5 O)", "Bader_charge_e": -0.48}], "trapped_electrons": {"of_the_highest_filled_level": "In with 4 O has 19% (and gains 0.63 e), In with 4 O has 14% (and gains 0.48 e)", "closest_of_those_metals": "In–In at 2.84 Å, against 3.19 in the perfect film"}, "from_the_chosen_site_Å": 0.46, "film's_change": {"furthest_move": "O by 1.91 Å", "move_over_0.5_Å": "3 O", "bonds_broken": "4 In–O and 1 Zn–O", "bonds_made": "3 In–O and 1 Zn–O"}, "atoms_within_3.5_Å_xyz": "H 0.00 0.00 0.00; In -1.29 1.07 -1.00; In 1.88 0.19 0.80; O 0.25 0.44 2.33; In -0.42 -1.54 1.87; O -0.76 -0.55 -2.30; In 0.57 -2.08 -1.62; O 1.40 2.29 0.41; O 2.32 -1.26 -0.67; O -0.38 -2.72 0.18; O -1.72 2.46 0.54; Zn -0.11 2.60 1.66; O -3.24 0.42 -0.15; O -2.49 -0.98 1.99; O -0.22 2.74 -2.04", "H's_wavenumbers_cm⁻¹": [1241, 846, 684], "trapped_electrons'_Kohn–Sham_level_eV": {"r²SCAN": -0.09, "HSE06": -0.62, "DD-PBE0": -1.24, "HISS": -1.13, "HSE06, relaxed": -0.75}, "formation_energy_eV": {"r²SCAN": 4.77, "HSE06": 4.21, "DD-PBE0": 3.94, "HISS": 4.01, "HSE06, relaxed": 4.15}, "of_which_the_images'_correction_in_r²SCAN_eV": 0.06, "to_add_for_a_free_energy_eV": {"for its O, against 0.2 bar of O₂": {"100 °C": -0.38}, "for its H, against 0.05 bar of H₂": {"100 °C": 0.29}, "note": "Those two gases can't be in equilibrium together. In H₂, water sets a far lower potential for O, which wasn't calculated."}}], "level_(+1/−1)_from_the_conduction_edge_eV": {"r²SCAN": 1.18, "HSE06": 0.91, "DD-PBE0": 0.63, "HISS": 0.54}, "that_level_with_the_lower_forms_one_hop_away_eV": {"r²SCAN": 1.55, "HSE06": 1.39, "DD-PBE0": 1.11, "HISS": 1.05, "HSE06, relaxed": 1.35}, "stable_charge_at_the_conduction_edge,_before_any_hop": {"r²SCAN": "+1", "HSE06": "+1", "DD-PBE0": "+1", "HISS": "+1"}, "those_methods_agree_on_it": true, "formation_energy_of_this_site's_vacancy_with_no_H,_before_any_settling_elsewhere,_by_charge_eV": {"+2": {"r²SCAN": 2.88, "HSE06": 2.97, "DD-PBE0": 3.56, "HISS": 4.07, "HSE06, relaxed": 3.0}, "0": {"r²SCAN": 2.98, "HSE06": 2.7, "DD-PBE0": 2.71, "HISS": 2.99, "HSE06, relaxed": 2.7}}, "energy_of_filling_it_from_H₂,_for_each_H,_with_electrons_at_the_conduction_edge_eV": {"from charge 0 to +1": {"r²SCAN": -0.57, "HSE06": -0.32, "DD-PBE0": -0.04, "HISS": -0.06}, "from charge +2 to +1": {"r²SCAN": -0.48, "HSE06": -0.59, "DD-PBE0": -0.89, "HISS": -1.13}}, "notes": ["At charge +1, relaxing in HSE06 led to another structure, with a move of 0.5 Å, so that has no value.", "At charge 0, in r²SCAN, HSE06 and relaxed HSE06, the highest filled level lies over the conduction edge or within 0.6 eV of it, so in a larger cell the band may take its electrons.", "At charge −1, in r²SCAN, the highest filled level lies over the conduction edge or within 0.3 eV of it, so in a larger cell the band may take its electrons."], "note_on_the_runs": "A run of rough relaxations has up to four, with the time of all and the steps of the longest.", "run_times": ["rough r²SCAN relaxations of a search, in our DFT code, 35 runs (168 atoms): 56 to 1,869 s each on 4 vCPUs (AMD EPYC, Intel Xeon).", "relaxations with a learned potential, and not DFT, 2 runs (168 atoms): 4 to 6 s each on one shared H100.", "r²SCAN relaxation and single point, in our DFT code, 5 runs (168 atoms): 168 to 1,352 s each on 8 vCPUs (AMD EPYC, Intel Xeon).", "single points in HSE06, DD-PBE0, HISS, with the search for lower states, in our DFT code, 2 runs (168 atoms): 37 to 66 s each on one H200.", "HSE06 relaxation and single point, in our DFT code, 2 runs (168 atoms): 24 to 25 s each on one H200.", "r²SCAN force constants by finite differences, in our DFT code, 3 runs (168 atoms): 163 to 245 s each on 8 vCPUs (AMD EPYC).", "rough r²SCAN relaxations of a search, in our DFT code (168 atoms): 54 s on 8 vCPUs (AMD EPYC).", "single points in HSE06, DD-PBE0, HISS, with the search for lower states, in our DFT code, 2 runs (168 atoms): 42 to 206 s each on one H100.", "HSE06 relaxation and single point, in our DFT code, 2 runs (168 atoms): 30 to 63 s each on one H100.", "the molecule O₂ in each method, in our DFT code (2 atoms): 246 s on 8 vCPUs (AMD EPYC).", "the molecule H₂ in each method, in our DFT code (2 atoms): 141 s on 8 vCPUs (AMD EPYC).", "single points in r²SCAN, HSE06, DD-PBE0, HISS, with the search for lower states, in our DFT code (168 atoms): 121 s on one H200.", "single points in HSE06, with the search for lower states, in our DFT code (168 atoms): 36 s on one H200."]}